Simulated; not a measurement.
{"formula": "WCoP", "space_group": "Pnma", "property": "a calculation that gave no result", "of": {"calculation": "a search for hops in a learned potential", "settings": {"ion": "Co", "by": "vacancy"}}, "method": {"name": "a search for hops in a learned potential, for the crystal as relaxed in r²SCAN", "program": "UPET 0.3.1, and the DFT code"}, "notes": ["The remaining notes are on the crystal's structure and ground state.", "r²SCAN puts the magnetic metals Cr, Fe and Co too low in energy beside many of their compounds, so one that has been made can seem unstable, most of all where that element is among its competing phases."], "structure": {"cell": {"a": 5.751, "b": 3.732, "c": 6.679}, "sites": [["W", "4c", 0.0333, 0.25, 0.1682], ["Co", "4c", 0.1396, 0.25, 0.569], ["P", "4c", 0.2681, 0.25, 0.8786]], "relaxed_in": "r²SCAN", "starting_structure": "a calculated one from the Materials Project"}, "ground_state": {"method": "r²SCAN", "program": "dft", "energy_above_hull_meV_per_atom": 7, "magnetic_order": "none"}, "notes_on_the_results": {"notes": ["No barrier is given for Co by vacancies, since the lowest path that was found between Co's own sites needs a hop of 2.63 Å, while P's lie 2.17 Å from them, so that a cycle of jumps through those, which isn't tried, may be lower. So DFT had no sound path to calculate. The search ran in the learned potential PET-MAD, in a supercell of 48 atoms that repeats every 8.8 Å, with the crystal's lattice held. The vacancy and its saddles were then relaxed again in a cell of 288 atoms (15.2 Å), whose energies are given. Energies are counted from the vacancy's lowest form. The lowest hops are one of 2.63 Å, with its saddle at 3.20 eV; one of 3.76 Å in the ac plane, at 5.07 eV; one of 5.30 Å, at 6.96 eV. Of 7 candidate hops, 3 were followed to a saddle. The search dropped 3 of the 7 beforehand, for lying over about 5 eV halfway or for sliding to another resting place. As the potential relaxes them, without DFT, the hops that it followed to a saddle cross the crystal along b at 3.20 eV, which fails a check and may be far off. That figure doesn't count as a value. Every barrier, place, length and energy here, but the perfect crystal's, comes from structures that the learned potential relaxed and DFT didn't. Within one search, any second potential only recalculates the energies, with no atom moved, and its figures aren't given here."]}, "run_times": {"this_calculation": ["The learned potential PET-MAD, relaxations and nudged elastic bands for a vacancy's hops, then single points of the smaller cell in PET-OMat (47 atoms, at least 3 paths, minima and saddles relaxed again with 287 atoms): 14 min on 16 vCPUs (Intel Xeon)."]}}